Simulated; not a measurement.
{"formula": "TaNb2C2", "space_group": "R-3m", "property": "Bader charges", "method": {"name": "r²SCAN, with Bader's analysis of the density", "program": "our DFT code", "known_error": "In our tests on over 100 crystals, our DFT code's and VASP's mean charges of an element differed by 0.01 e in the median, and by about 0.3 e at most, in perchlorates, where our DFT code's match a calculation with all the electrons."}, "notes": ["A Bader charge is not an oxidation state: in a salt it's usually smaller, and in an alloy it also counts how the atoms share the space.", "Our own script averages the atoms' charges, and gives any maximum of the density on a bond between two like atoms of a non-metal or metalloid to those atoms.", "Electrons between the atoms, as in an electride, count as an atom's unless the density has a maximum there.", "The values leave out spin–orbit coupling."], "values": {"mean_charges_e": {"Ta": 1.92, "Nb": 0.95, "C": -1.91}, "mean_basin_volumes_Å3": {"Ta": 10.9, "Nb": 15.4, "C": 11.3}}, "structure": {"cell": {"a": 3.152, "c": 22.476}, "sites": [["Ta", "3a", 0, 0, 0], ["Nb", "6c", 0, 0, 0.2216], ["C", "6c", 0, 0, 0.3914]], "relaxed_in": "r²SCAN", "starting_structure": "a calculated one from the Alexandria database"}, "ground_state": {"method": "r²SCAN", "program": "our DFT code", "energy_above_hull_meV_per_atom": 30, "magnetic_order": "none"}, "run_times": {"this_property": ["Our DFT code, r²SCAN single point with Bader charges (5 atoms, 1,728 k-points): 13 s on 4 vCPUs (AMD EPYC)."]}}